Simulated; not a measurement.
{"formula": "MgH2", "space_group": "Pnma", "property": "orbital make-up of the electronic states", "method": {"name": "r²SCAN, with Löwdin's projections of the states", "program": "our DFT code", "known_error": "In our tests on 61 crystals, our DFT code and VASP agreed within 0.05 eV on a centre and 1 point on a share nine times in ten, but another choice of orbitals often changes a share by 10 to 60% of itself, and typically moves a centre by 0.1 eV, or by 0.3 for an early metal's d and 0.7 for a metal's p."}, "notes": ["Our DFT code projects the states on free atoms' orbitals, made orthogonal by Löwdin's method, and our own script averages over energy, so counts and shares are approximate.", "A shell's centre is the mean energy of the middle 80% of its filled states, over all its element's atoms, and its marks are the means around their 10% and 90% points. Its count includes its share of the bonds, so a formally empty shell has one too.", "Energies are from the valence-band top, and states are counted down to −12 eV. A shell may have gaps between its marks, so its centre is a mean and needn't be a level. Weight in a distant band can pull a mark far out, and the centre too.", "The shares of the highest filled and the lowest empty state are means over any states that are degenerate with them. Those within 0.3 eV can differ, since a flatter band nearby can outweigh that state.", "The remaining notes are on the crystal's structure and ground state.", "The gap in r²SCAN is typically 20 to 30% too narrow, by our tests."], "caution": "Some of these results are doubtful; see the notes after them.", "structure": {"cell": {"a": 5.241, "b": 3.117, "c": 5.987}, "sites": [["Mg", "4c", 0.2482, 0.25, 0.1012], ["H", "4c", 0.3615, 0.25, 0.4233], ["H", "4c", 0.4806, 0.25, 0.8358]], "relaxed_in": "r²SCAN", "starting_structure": "a calculated one from the Materials Project"}, "values": {"filled_shells": {"H 1s": {"electrons_per_atom": 1.7, "centre_eV": -3.8, "lower_mark_eV": -7.1, "upper_mark_eV": -1.4}}, "shares_within_0.3_eV_of_the_valence_band_top_percent": {"H 1s": 96, "the rest": 4}, "shares_within_0.3_eV_of_the_conduction_band_bottom_percent": {"H 1s": 7, "the rest": 93}, "shares_of_the_highest_filled_state_percent": {"H 1s": 97, "the rest": 3}, "shares_of_the_lowest_empty_state_percent": {"H 1s": 6, "the rest": 94}}, "ground_state": {"method": "r²SCAN", "program": "our DFT code", "energy_above_hull_meV_per_atom": 95, "magnetic_order": "none"}, "notes_on_the_results": {"notes": ["The rest of the states lies in shells that aren't named, such as most elements' outer s, or in no orbital, as between the atoms. At the conduction-band bottom it is so large that the named shells are a poor description. Most metals' empty p shells aren't projected on, so their neighbours' counts and shares take in part of that weight.", "The remaining notes are on the crystal's structure and ground state.", "The crystal lies 95 meV per atom above another structure of this formula, a measured one (COD 4124639) in space group P4_2/mnm."]}, "run_times": {"this_property": ["Our DFT code, r²SCAN single point with density of states (12 atoms, 200 k-points, 1,980-point k-mesh for the density of states): 5 s on 16 vCPUs (AMD EPYC)."]}}